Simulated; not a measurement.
{"formula": "TmCoSi", "space_group": "Pnma", "property": "plasma frequency and Fermi velocity", "method": {"name": "r²SCAN", "program": "Our DFT code and BoltzTraP2 26.3.1", "known_error": "In our tests on 28 metals, its plasma frequencies missed the measured ones by 13% in the median and were mostly too high, most of all in the magnets Fe and FeSn, at 1.7 and 2.6 times the measured."}, "notes": ["BoltzTraP2 interpolated the bands from 774 irreducible k-points. The sums over the Fermi surface are at 300 K, without spin–orbit coupling. The plasma frequency is Drude's, unscreened. All electrons are taken to have one mean free path λ, which isn't calculated. Correlations that make electrons heavier are left out.", "These are the figures of the magnetic order that is given, and can change much with that order.", "The remaining notes are on the crystal's structure and ground state.", "A real form can lie above another if it is made at high pressure or temperature. DFT can also misrank two forms, as r²SCAN puts rutile above anatase, and hcp Co above bcc.", "Tm is calculated as trivalent, with its 4f electrons held in the core, so their moment and levels are left out. Its PAW file is pslibrary's, regenerated with an added f projector that was set by agreement with VASP.", "r²SCAN puts the magnetic metals Cr, Fe and Co too low in energy beside many of their compounds, so one that has been made can seem unstable, most of all where that element is among its competing phases.", "r²SCAN can give a metal moments that are too large, or that the real one lacks, and can choose the wrong order."], "caution": "The crystal's structure or ground state is in some doubt; see the notes after the results.", "structure": {"cell": {"a": 6.755, "b": 4.142, "c": 6.869}, "sites": [["Tm", "4c", 0.0173, 0.25, 0.194], ["Co", "4c", 0.3462, 0.25, 0.9327], ["Si", "4c", 0.1969, 0.25, 0.6035]], "relaxed_in": "r²SCAN", "starting_structure": "a calculated one from the Materials Project"}, "values": {"plasma_frequency_eV": 2.36, "rms_fermi_velocity_1e5_m_per_s": 2.3, "resistivity_times_mean_free_path_1e-16_ohm_m2": 21.9, "lowest_plasma_frequency_eV": 1.73, "highest_plasma_frequency_eV": 2.96, "resistivity_times_mean_free_path_along_best_axis_1e-16_ohm_m2": 13.7, "resistivity_times_mean_free_path_along_worst_axis_1e-16_ohm_m2": 38.1}, "ground_state": {"method": "r²SCAN", "program": "our DFT code", "energy_above_hull_meV_per_atom": 9, "magnetic_order_without_4f_moments": "antiferromagnetic"}, "notes_on_the_results": {"notes": ["The plasma frequency is 2.96 eV along b, 2.22 along c and 1.73 along a, with a root mean square of 2.36. On their own k-mesh, these sums have 0.65 states per eV and atom at the Fermi level.", "The resistivity times λ is 13.7 × 10⁻¹⁶ Ω m² along b, 26.4 along c and 38.1 along a, with a harmonic mean of 21.9.", "The remaining notes are on the crystal's structure and ground state.", "The crystal lies 9 meV per atom above another structure of this formula, one built by analogy with a form of TbCoSi, in space group P4/nmm."]}, "run_times": {"this_property": ["Our DFT code, r²SCAN single point with band energies, 6 runs (12 atoms, 450 k-points, spin-polarised): from 32 s (bands at 117 k-points) to 44 s (bands at 320 k-points) on 16 vCPUs (AMD EPYC), summing to 3.8 min.", "BoltzTraP2, band interpolation and Boltzmann transport, 3 runs (12 atoms, 10 bands): from 4 s (117 irreducible k-points) to 8 s (774 irreducible k-points) on 4 vCPUs (AMD EPYC), summing to 16 s.", "Together these used 62 vCPU-minutes."]}}